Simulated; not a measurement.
{"formula": "LiV3O8", "space_group": "P2_1/m", "property": "relaxed structure and formation energy", "method": {"name": "r²SCAN", "program": "dft", "known_error": "On oxides and halides in our tests, it missed measured formation enthalpies by 0.07 eV per atom and volumes by 1% on average. Its competing phases and elements may have used any of our builds. Put on one zero, their energies agreed within 0.13 meV per atom in nine of ten, but about one magnetic run in fifty ended in another state."}, "notes": ["A learned potential took the relaxation's first steps, and DFT finished it. No distortion of lower symmetry was looked for, except any that an order of spins or orbitals brings, so the crystal may be unstable against one.", "The hull is built from a list of measured and predicted phases of these elements, in the same method. Most of those were relaxed by a learned potential and then loosely by DFT, which in a few left the potential's cell as it was.", "In our tests the cohesive energies of 22 transition metals missed by 0.4 eV per atom on average, and a compound carries its elements' errors in proportion.", "A label such as V1 counts that element's sites, in the structure's order.", "The formation energy is relative to bcc Li, bcc V and O₂ molecules.", "The relaxed crystal is itself among the listed phases, one from the Materials Project.", "The gap in r²SCAN is typically 20 to 30% too narrow, by our tests."], "caution": "Some of these results are doubtful; see the notes after them.", "values": {"formation_energy_eV_per_atom": -2.503, "energy_above_hull_meV_per_atom": 0, "cohesive_energy_eV_per_atom": 5.7, "band_gap_eV": 1.89, "gap_is_direct": false, "least_direct_gap_eV": 2.24, "density_g_per_cm3": 3.55, "volume_Å3_per_atom": 11.22, "magnetic_order": "none", "dimensions_of_bonding": 3, "is_polar": false, "nearest_neighbours_Å": {"V–O": 1.6, "Li–O": 2.05}, "neighbours": {"Li": "6 O at 2.05 to 2.31 Å [LiO₆ octahedron, uneven bonds, angles 77 to 104°]", "V1": "5 O at 1.61 to 2.01 Å [distorted VO₅ square pyramid]", "V2": "6 O (1 at 1.60 and 5 at 1.83 to 2.26 Å) [VO₆ octahedron, uneven bonds, angles 73 to 107°]", "V3": "6 O (4 at 1.60 to 1.86, 1 at 2.10 and 1 at 2.41 Å) [VO₆ octahedron, uneven bonds, angles 76 to 107°]", "O1": "4 V (2 at 1.86, 1 at 2.26 and 1 at 2.41 Å, the nearest two 145° apart)", "O2": "3 V (2 at 1.86 and 1 at 2.10 Å, the nearest two 144° apart)", "O3": "3 V (2 at 1.87 and 1 at 2.01 Å)", "O4": "1 V at 1.60 Å and 1 Li at 2.07 Å", "O5": "2 V at 1.76 and 1.83 Å (120° apart)", "O6 and O7": "1 V at 1.60 to 1.61 Å and 2 Li at 2.26 to 2.31 Å", "O8": "2 V at 1.72 and 2.04 Å and 1 Li at 2.05 Å"}, "shortest_distances_of_other_pairs_Å": {"V–V": 3.11, "Li–V": 3.27, "Li–Li": 3.55}, "lowest_mixture_of_other_formulas": [{"formula": "V2O5", "space_group": "P4/n", "share_of_atoms": 0.583, "formation_energy_eV_per_atom": -2.478, "structure_is_from": "our own calculations"}, {"formula": "LiVO3", "space_group": "C2/c", "share_of_atoms": 0.417, "formation_energy_eV_per_atom": -2.531, "structure_is_from": "the Materials Project"}], "energy_above_that_mixture_meV_per_atom": -3}, "measured": ["Measured: volume 11.48 Å³/atom (diffraction)."], "structure": {"cell": {"a": 6.687, "b": 3.547, "c": 11.736, "beta": 104.67}, "sites": [["Li", "2e", 0.1839, 0.25, 0.1818], ["V", "2e", 0.6964, 0.25, 0.0381], ["V", "2e", 0.7304, 0.25, 0.3069], ["V", "2e", 0.8691, 0.25, 0.5808], ["O", "2e", 0.0527, 0.25, 0.4286], ["O", "2e", 0.1809, 0.25, 0.6758], ["O", "2e", 0.3928, 0.25, 0.9589], ["O", "2e", 0.5043, 0.25, 0.22], ["O", "2e", 0.6695, 0.25, 0.4506], ["O", "2e", 0.7628, 0.25, 0.6884], ["O", "2e", 0.8224, 0.25, 0.938], ["O", "2e", 0.8738, 0.25, 0.1731]], "relaxed_in": "r²SCAN", "before_relaxation": {"source": "a calculated one from the Materials Project", "space_group": "P2_1/m", "cell": {"a": 6.658, "b": 3.557, "c": 11.718, "beta": 104.44}, "sites": [["Li", "2e", 0.1839, 0.25, 0.1822], ["V", "2e", 0.6966, 0.25, 0.0385], ["V", "2e", 0.7292, 0.25, 0.307], ["V", "2e", 0.8699, 0.25, 0.5809], ["O", "2e", 0.0508, 0.25, 0.4286], ["O", "2e", 0.1827, 0.25, 0.6751], ["O", "2e", 0.3929, 0.25, 0.9582], ["O", "2e", 0.5001, 0.25, 0.2186], ["O", "2e", 0.6666, 0.25, 0.4515], ["O", "2e", 0.764, 0.25, 0.691], ["O", "2e", 0.8253, 0.25, 0.9375], ["O", "2e", 0.8752, 0.25, 0.1745]]}}, "notes_on_the_results": {"notes": ["Through its 6 O, Li shares edges with 2 Li, and corners with 7 V. Through its 5 O, V1 shares edges with 2 V, and corners with 3 Li and 3 V (V–O–V 111 to 142°). Through its 6 O, V2 shares edges with 3 V, and corners with 2 Li and 3 V (V–O–V 111 to 144°). Through its 6 O, V3 shares edges with 5 V, and corners with 2 Li and 2 V (V–O–V 145°).", "The V₂O₅ in the mixture lies 12 meV per atom below a measured form, which is in space group Pmmn (COD 2020756).", "Another structure of this formula, one built by analogy with a form of LiTa₃O₈, in space group C2/c, lies 31 meV per atom above the crystal.", "Not all of this formula's structures in our list were calculated, and another may lie nearer to the crystal in energy than the one that is 31 meV per atom higher.", "No moments survive from a start with parallel spins.", "The band gap is indirect, from a point near k = (0.49, 0.45, −0.48) to the zone-boundary point k = (0.5, 0, 0). The least direct gap lies at a point near k = (0.3, 0, −0.17). Here k is in the reciprocal axes of the conventional cell."]}, "run_times": {"relaxation_and_ground_state": ["The learned potential PET-OMat, first guess at the structure, which DFT may not use (24 atoms): 15 s on 4 vCPUs (AMD EPYC).", "r²SCAN single point, 2 runs (24 atoms): 7 s (40 k-points, spin-polarised) and 8 s (144 k-points) on 16 vCPUs (AMD EPYC).", "r²SCAN relaxation (24 atoms, 40 k-points, 10 steps): 10 s on 16 vCPUs (AMD EPYC).", "r²SCAN single point with band energies, 2 runs (24 atoms, 40 k-points): 11 s (bands at 100 k-points) and 14 s (bands at 42 k-points) on 16 vCPUs (Intel Xeon).", "Together these used 14 vCPU-minutes."]}}